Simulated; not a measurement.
{"formula": "KH3F4", "space_group": "R-3c", "property": "Seebeck coefficient against doping and temperature", "of": {"carriers": "holes"}, "method": {"name": "Boltzmann equation at a constant relaxation time, on HSE06's bands with spin–orbit coupling", "program": "The DFT code and BoltzTraP2 26.3.1", "known_error": "In our only tests with gaps over 1 eV in r²SCAN, on three oxides and TiCoSb, whose gaps reach 2.2 eV, it fell short of all 14 measured coefficients, typically by a third. Our tests had bands that were fitted to HSE06's levels at fewer k-points."}, "notes": ["Each mass is that of one parabolic band with as many holes and the same conductivity or Seebeck coefficient.", "The values without an axis are for grains of all orientations side by side.", "While one sign of carrier conducts, the coefficient depends on how the relaxation time changes with energy, and not on its length. The second set of values has scattering in proportion to the density of states, which in doped crystals missed measurements by more, nearly always falling short, and sometimes had the wrong sign.", "Doping only moves the Fermi level in the static crystal's bands, which is crude at 10²¹ per cm³. Phonon drag and polarons are left out, and whether the crystal can be so doped or so heated isn't calculated.", "The remaining notes are on the crystal's structure and ground state.", "The gap of a halide in r²SCAN is typically 25 to 35% too narrow, by our tests."], "caution": "Some of these results are doubtful; see the notes after them.", "values": {"net_doping_per_cm3": [1e+18, 1e+19, 1e+20, 1e+21], "seebeck_coefficient_microvolt_per_K": {"300 K": [872, 674, 475, 278], "600 K": [946, 747, 549, 351], "900 K": [990, 792, 594, 396]}, "seebeck_coefficient_with_scattering_by_density_of_states_microvolt_per_K": {"300 K": [840, 642, 444, 246], "600 K": [943, 745, 547, 350], "900 K": [1027, 828, 630, 433]}, "seebeck_coefficient_by_axis_microvolt_per_K": {"a": {"300 K": [867, 668, 470, 273], "600 K": [946, 747, 549, 351], "900 K": [990, 791, 593, 395]}, "c": {"300 K": [882, 683, 485, 286], "600 K": [946, 747, 549, 351], "900 K": [992, 793, 595, 397]}}, "conductivity_over_relaxation_time_1e18_per_ohm_m_s": {"300 K": [0.0011, 0.011, 0.11, 1.0], "600 K": [0.00062, 0.0062, 0.062, 0.61], "900 K": [0.00048, 0.0048, 0.048, 0.47]}, "conductivity_over_relaxation_time_by_axis_1e18_per_ohm_m_s": {"a": {"300 K": [0.001, 0.01, 0.1, 0.96], "600 K": [0.00058, 0.0058, 0.058, 0.57], "900 K": [0.00044, 0.0044, 0.044, 0.44]}, "c": {"300 K": [0.0012, 0.012, 0.12, 1.2], "600 K": [0.00071, 0.0071, 0.071, 0.69], "900 K": [0.00055, 0.0055, 0.054, 0.54]}}, "fermi_level_below_the_valence_band_top_eV": {"300 K": [-0.21, -0.15, -0.1, -0.03], "600 K": [-0.48, -0.36, -0.24, -0.12], "900 K": [-0.76, -0.59, -0.41, -0.23]}, "conductivity_mass_in_electron_masses": {"300 K": [26, 26, 27, 28], "600 K": [45, 45, 45, 46], "900 K": [59, 59, 59, 60]}, "seebeck_mass_in_electron_masses": {"300 K": [19, 19, 19, 18], "600 K": [17, 17, 17, 16], "900 K": [16, 16, 16, 16]}, "highest_power_factor_over_relaxation_time_1e10_W_per_m_K2_s": {"300 K": 7.9, "600 K": 7.5, "900 K": 7.4}, "doping_at_that_power_factor_per_cm3": {"300 K": 1e+21, "600 K": 1e+21, "900 K": 1e+21}, "seebeck_coefficient_at_that_power_factor_microvolt_per_K": {"300 K": 278, "600 K": 351, "900 K": 396}, "gap_of_these_bands_eV": 9.99}, "structure": {"cell": {"a": 7.437, "c": 11.509}, "sites": [["K", "6b", 0, 0, 0], ["H", "18e", 0.1909, 0, 0.25], ["F", "6a", 0, 0, 0.25], ["F", "18e", 0.3226, 0, 0.25]], "relaxed_in": "r²SCAN", "starting_structure": "a measured one from the Crystallography Open Database"}, "ground_state": {"method": "r²SCAN", "program": "dft", "energy_above_hull_meV_per_atom": 0, "magnetic_order": "none"}, "notes_on_the_results": {"notes": ["The holes are so heavy that they may hop rather than move in bands, which the calculation assumes.", "HSE06's levels were calculated at every k-point. A rough fit to them, from r²SCAN's bands, served only to choose the first of those k-points.", "The bands have a gap of 9.99 eV, against a gap of 8.52 eV in r²SCAN with spin–orbit coupling.", "Within 0.3 eV of their top, the valence bands have maxima at Γ (one valley), at Γ (one valley, 0.02 eV lower), at Γ (one valley, shared by 4 bands, 0.07 eV lower), at Γ (one valley, 0.15 eV lower) and further off at other points. Valleys with a barrier of under 15 meV between them count as one. Where two bands cross, the interpolation can make the crossing look like a valley.", "The sums count the calculated bands' states within 1.2 eV of the band edges, with BoltzTraP2's limit on the Fermi function's argument (fd._FD_XMAX) set to 60. For the second set, our script finds the mean squared velocity at each energy in bins of 0.005 meV, on up to eight randomly shifted k-meshes.", "BoltzTraP2 interpolated the bands from 69 k-points that symmetry leaves distinct, and misses further points near the edges by about 1 meV. As a check, the sums were repeated with those further points in the interpolation, with other random shifts. That changes the given tables of Seebeck coefficients and conductivities by 1% or less, with a coefficient's size taken as at least 86 μV/K and at most 500.", "The highest power factor is sought among the dopings of 10¹⁷ to 10²¹ per cm³ that give the coefficient the carriers' own sign, and leave the Fermi level within 0.5 eV of the gap. At 300, 600 and 900 K it is still rising at one of those limits."]}, "run_times": {"this_property": ["r²SCAN+SOC single point with band energies, 5 runs (16 atoms, 50 k-points): from 7 s (bands at 16 k-points) to 14 s (bands at 31 k-points) on 16 vCPUs (AMD EPYC), summing to 46 s.", "Gaussian-process model of a hybrid's correction to the bands, 4 runs: 1 to 2 s each on 4 vCPUs, summing to 7 s.", "HSE06+SOC single point with band energies, 3 runs (16 atoms, 3×3×3 k-mesh, light settings): from 78 s to 1.7 min (both of those: bands at 18 k-points) on 16 vCPUs (AMD EPYC), summing to 4.4 min.", "HSE06+SOC single point with band energies (16 atoms, 3×3×3 k-mesh, bands at 108 k-points, light settings): 14 min on 16 vCPUs (Intel Xeon).", "BoltzTraP2, band interpolation and Boltzmann transport, 2 runs (16 atoms, 19 bands): 67 s (69 irreducible k-points) and 79 s (101 irreducible k-points) on 4 vCPUs (AMD EPYC).", "BoltzTraP2, band interpolation and search for valleys (16 atoms, 19 bands, 69 irreducible k-points): 3 s on 4 vCPUs (AMD EPYC).", "Together these used 5.2 vCPU-hours."]}}